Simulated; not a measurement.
{"material": "amorphous SiO₂/largely crystalline HfO₂ with an oxide layer of 75% In and 25% La", "family": "dipole layers between amorphous silica and largely crystalline hafnia", "design": {"dopant": "La", "codopant": "In", "share": 75}, "added_cations_1e14_per_cm2": {"In": 5.44, "La": 1.81}, "method": "Learned potentials made this structure. NEP89 quenched the two films, and PET-MAD relaxed them, and then, with every mass set to 25 u, melted the middle of the stack at 5000 K, held it at 3200 K for 4.5 ps, cooled it to 1400 K in 9 ps and then to 100 K, and relaxed it. r²SCAN at 500 eV (PAW, Γ point, dipole correction) then relaxed it for up to 12 steps, towards 0.12 eV/Å. Atoms tagged 0 stayed where the potentials put them, and those tagged 2 moved as one body. The undoped stacks' and crystalline oxides' values were calculated beforehand in the DFT code, with the same PAW files. A threshold shift is the vacuum step of a blank, which is the same stack with a layer of HfO₂, less this stack's.", "check_against_measurements": "This method missed its check: for six elements, differences between mean shifts were 0.32 V off, where 0.25 was allowed and predicting no change gives 0.44. That supports a large change's direction, and not its size. The other quantities are unchecked. No measured shift was compared for In.", "limits": "There is no silicon channel, gate metal or fixed charge, and the layer was put at the interface by hand. The potentials have no explicit long-range electrostatics. PET-MAD's energies favour large dipoles more than r²SCAN's do, so it probably exaggerates differences between layers. The slab's free faces can set its gap. The melt's height is fixed by an assumed volume for each oxide, which the added thickness mostly repeats.", "note": "This is one small glass. Its step scatters from glass to glass by 0.6 to 1.2 V, depending on the layer, so only the mean of many is a prediction. A state's shares are as the DFT code divides it among the atoms, and another division would give other shares.", "zero_of_the_shifts": "The blank only adds HfO₂ to HfO₂, which should shift nothing, yet its vacuum step lies 0.26 ± 0.05 V from that of the stack with no layer, for an unknown cause. So the zero of these shifts is unsure by about that much, and those from the blank were mostly more negative than the measured ones. This layer's mean shift is negative from the blank and positive from the stack with no layer, so the calculation doesn't show which way it moves a threshold.", "threshold_shift_of_all_cells_V": {"mean": -0.252, "standard_error": 0.069, "cells": 127, "mean_from_the_stack_with_no_layer": 0.016}, "r2SCAN": {"vacuum_step_hafnia_less_silica_eV": -1.496, "slab_gap_eV": 2.803, "highest_filled_state_shares": {"Si": 0.0, "O": 0.94, "Hf": 0.04, "In": 0.0, "La": 0.02}, "lowest_empty_state_shares": {"Si": 0.02, "O": 0.52, "Hf": 0.03, "In": 0.41, "La": 0.02}, "threshold_shift_V": -0.032, "largest_force_left_eV_per_angstrom": 0.086, "dopants": {"In": {"effective_coordination_number": 4.86, "oxygen_bond_angstrom": 2.151, "share_of_its_oxygens_on_Si": 0.32, "share_of_its_oxygens_on_Hf": 0.64}, "La": {"effective_coordination_number": 5.05, "oxygen_bond_angstrom": 2.377, "share_of_its_oxygens_on_Si": 0.3, "share_of_its_oxygens_on_Hf": 0.7}}, "Si_O_Si_bridges": 42, "oxygens_on_one_Si": 12, "O_O_bonds": 0}, "structure_from_the_learned_potentials": {"cell_angstrom": [10.5, 10.5, 29.0], "elements": "Si O O O O O O O O O Si O Si O O Si Si Si O O O O Si O O O O O Si O O Si O O O Si Si O O O O O O O O Si O Si O O Si Si Si O Si Si Si Si O O Si O O Si O O O Si O O Si O O O Hf Hf Hf O O Hf Hf O O O O Hf O O O Hf O O Hf O O O Hf O O Hf Hf Hf O Hf O O O O Hf O Hf O O O Hf Hf O O O O Hf O Hf O Hf O O O O Hf O O O O O O O Hf O O O O Hf Hf O O O In In O In O O La O In La In O O In O O O", "tags": "10111111100010110000100100100100111111000100100010111111100011001100011121121111111122221112121212122121122122222111212221212212122211211121122211111111111111111111", "positions_angstrom": [[8.559, 1.134, 13.208], [1.604, 3.578, 8.532], [8.029, 3.398, 11.178], [9.037, 1.668, 9.452], [7.668, 5.921, 12.434], [8.158, 9.805, 9.868], [7.378, 0.375, 12.35], [5.201, 4.44, 10.277], [5.661, 9.831, 10.565], [5.848, 6.997, 8.895], [1.526, 3.075, 6.999], [8.261, 9.441, 5.268], [9.282, 2.511, 10.819], [1.726, 1.472, 6.933], [9.786, 7.163, 11.725], [0.6, 8.16, 11.751], [8.939, 3.014, 5.914], [4.393, 4.19, 6.941], [9.164, 0.213, 7.391], [5.529, 4.785, 5.882], [4.623, 1.634, 9.979], [5.599, 0.946, 6.096], [9.341, 0.075, 5.773], [0.269, 8.852, 13.198], [7.541, 5.536, 7.452], [2.897, 3.779, 6.335], [5.087, 2.926, 12.309], [0.413, 10.182, 5.511], [8.28, 0.438, 8.711], [1.817, 7.126, 11.922], [4.138, 5.215, 8.174], [7.196, 8.347, 5.9], [4.116, 6.021, 12.923], [7.482, 8.323, 11.826], [1.326, 1.116, 9.591], [5.063, 0.497, 15.501], [1.612, 10.002, 9.396], [3.112, 8.281, 14.728], [1.435, 9.415, 7.751], [3.192, 10.084, 5.863], [8.231, 4.339, 5.21], [0.761, 1.904, 15.462], [5.116, 2.912, 7.637], [6.744, 0.899, 8.426], [8.26, 6.685, 9.733], [7.1, 5.345, 5.892], [7.702, 2.66, 6.937], [7.386, 6.855, 8.396], [3.089, 9.879, 10.043], [7.171, 6.848, 5.212], [1.52, 2.729, 9.918], [4.8, 5.836, 9.487], [4.45, 3.031, 10.845], [0.197, 3.296, 10.648], [4.524, 0.041, 9.666], [8.221, 6.928, 11.32], [7.145, 9.775, 11.161], [1.708, 10.411, 6.495], [7.702, 8.119, 7.429], [9.097, 1.572, 5.122], [3.504, 9.448, 13.641], [2.258, 10.477, 13.664], [4.488, 10.1, 8.092], [6.295, 1.896, 7.234], [0.685, 9.089, 10.406], [6.698, 0.678, 18.293], [5.653, 8.899, 5.918], [4.717, 10.113, 6.483], [10.487, 3.394, 6.425], [2.812, 3.165, 10.802], [3.447, 7.091, 11.945], [3.856, 6.73, 10.418], [4.692, 5.92, 23.878], [1.13, 5.878, 20.194], [3.135, 8.327, 16.682], [6.13, 9.423, 22.351], [10.333, 2.357, 18.283], [9.029, 9.324, 19.907], [1.515, 7.49, 17.86], [8.013, 0.565, 19.781], [2.364, 7.434, 19.755], [6.437, 4.02, 18.005], [6.428, 2.427, 20.304], [6.421, 5.865, 20.203], [2.25, 5.922, 23.826], [0.88, 2.422, 22.346], [9.942, 9.422, 23.878], [5.016, 0.673, 22.06], [3.699, 3.645, 17.92], [0.651, 10.264, 14.828], [8.854, 5.613, 19.339], [10.265, 7.672, 22.063], [5.546, 9.472, 18.482], [5.017, 7.671, 22.064], [9.583, 0.507, 18.085], [10.266, 4.173, 22.062], [0.032, 9.225, 17.947], [2.25, 2.423, 23.819], [4.137, 0.355, 18.996], [8.796, 4.171, 23.455], [6.133, 2.422, 22.356], [7.583, 4.148, 19.789], [9.942, 5.922, 23.878], [7.964, 7.541, 19.674], [3.522, 2.534, 20.218], [5.016, 4.171, 22.064], [2.292, 0.67, 21.864], [1.676, 1.458, 18.006], [0.881, 5.923, 22.352], [2.25, 9.426, 23.824], [3.544, 4.17, 23.452], [7.501, 2.425, 23.834], [7.544, 4.168, 21.871], [4.815, 9.683, 16.533], [2.408, 4.121, 19.663], [2.499, 2.771, 16.478], [7.544, 0.678, 21.871], [0.952, 2.447, 20.197], [7.543, 7.672, 21.87], [4.691, 9.421, 23.875], [3.544, 0.67, 23.449], [9.794, 5.491, 14.999], [6.13, 5.921, 22.354], [8.867, 2.512, 19.648], [3.545, 7.67, 23.453], [7.501, 9.426, 23.824], [6.491, 9.421, 20.265], [2.294, 4.174, 21.865], [1.409, 9.416, 19.864], [8.795, 7.672, 23.454], [9.944, 2.421, 23.875], [10.265, 0.672, 22.06], [3.956, 1.601, 15.933], [4.219, 6.51, 16.542], [4.691, 2.42, 23.878], [3.603, 5.789, 19.61], [1.116, 3.99, 17.958], [2.4, 0.86, 19.774], [7.501, 5.923, 23.826], [1.668, 9.784, 16.614], [9.252, 7.728, 18.056], [2.293, 7.672, 21.869], [0.881, 9.422, 22.35], [8.796, 0.672, 23.454], [9.213, 0.211, 14.331], [9.664, 1.506, 12.082], [9.087, 3.341, 16.839], [7.071, 3.101, 16.049], [5.081, 2.27, 18.75], [6.15, 4.461, 14.76], [4.189, 5.311, 14.802], [8.237, 2.634, 13.954], [3.879, 8.624, 12.309], [10.271, 5.818, 17.384], [3.902, 8.249, 18.664], [6.775, 4.028, 12.688], [9.071, 7.555, 14.203], [5.218, 5.919, 18.287], [2.463, 4.282, 15.258], [6.554, 7.658, 18.236], [10.042, 3.453, 14.86], [10.092, 8.721, 15.874], [6.491, 1.196, 15.617], [4.824, 10.306, 14.058]]}, "structure_after_r2SCAN": {"cell_angstrom": [10.5, 10.5, 29.0], "elements": "Si O O O O O O O O O Si O Si O O Si Si Si O O O O Si O O O O O Si O O Si O O O Si Si O O O O O O O O Si O Si O O Si Si Si O Si Si Si Si O O Si O O Si O O O Si O O Si O O O Hf Hf Hf O O Hf Hf O O O O Hf O O O Hf O O Hf O O O Hf O O Hf Hf Hf O Hf O O O O Hf O Hf O O O Hf Hf O O O O Hf O Hf O Hf O O O O Hf O O O O O O O Hf O O O O Hf Hf O O O In In O In O O La O In La In O O In O O O", "tags": "10111111100010110000100100100100111111000100100010111111100011001100011121121111111122221112121212122121122122222111212221212212122211211121122211111111111111111111", "positions_angstrom": [[8.609, 0.954, 13.137], [1.604, 3.578, 8.532], [8.055, 3.33, 11.17], [9.05, 1.657, 9.433], [7.627, 5.834, 12.405], [8.156, 9.771, 9.831], [7.384, 0.303, 12.275], [5.236, 4.402, 10.258], [5.636, 9.779, 10.54], [5.848, 6.997, 8.895], [1.526, 3.075, 6.999], [8.261, 9.441, 5.268], [9.316, 2.452, 10.811], [1.726, 1.472, 6.933], [9.733, 7.057, 11.668], [0.58, 8.001, 11.679], [8.939, 3.014, 5.914], [4.393, 4.19, 6.941], [9.164, 0.213, 7.391], [5.529, 4.785, 5.882], [4.651, 1.617, 10.006], [5.599, 0.946, 6.096], [9.341, 0.075, 5.773], [0.331, 8.603, 13.171], [7.541, 5.536, 7.452], [2.897, 3.779, 6.335], [4.984, 2.968, 12.347], [0.413, 10.182, 5.511], [8.28, 0.438, 8.711], [1.731, 6.886, 11.775], [4.138, 5.215, 8.174], [7.196, 8.347, 5.9], [4.022, 5.852, 12.832], [7.417, 8.235, 11.743], [1.293, 1.094, 9.588], [5.236, -0.004, 15.403], [1.593, 9.977, 9.394], [3.016, 8.046, 14.521], [1.435, 9.415, 7.751], [3.192, 10.084, 5.863], [8.231, 4.339, 5.21], [0.716, 1.463, 15.558], [5.116, 2.912, 7.637], [6.744, 0.899, 8.426], [8.26, 6.609, 9.708], [7.1, 5.345, 5.892], [7.702, 2.66, 6.937], [7.386, 6.855, 8.396], [3.069, 9.896, 10.037], [7.171, 6.848, 5.212], [1.513, 2.707, 9.904], [4.825, 5.806, 9.469], [4.433, 3.024, 10.835], [0.208, 3.272, 10.667], [4.511, 0.029, 9.664], [8.169, 6.854, 11.287], [7.125, 9.699, 11.104], [1.708, 10.411, 6.495], [7.702, 8.119, 7.429], [9.097, 1.572, 5.122], [3.434, 9.274, 13.527], [2.255, 10.369, 13.683], [4.488, 10.1, 8.092], [6.295, 1.896, 7.234], [0.691, 9.016, 10.397], [6.741, -0.038, 18.018], [5.653, 8.899, 5.918], [4.717, 10.113, 6.483], [10.487, 3.394, 6.425], [2.807, 3.151, 10.775], [3.355, 6.926, 11.864], [3.817, 6.652, 10.348], [4.702, 5.23, 23.589], [1.123, 5.207, 19.894], [3.076, 7.767, 16.442], [6.141, 8.733, 22.063], [10.401, 1.73, 17.957], [9.04, 8.64, 19.559], [1.438, 6.886, 17.624], [8.055, -0.059, 19.478], [2.35, 6.799, 19.489], [6.476, 3.366, 17.725], [6.445, 1.733, 19.994], [6.385, 5.17, 19.924], [2.26, 5.232, 23.538], [0.891, 1.732, 22.057], [9.953, 8.732, 23.589], [5.026, -0.017, 21.771], [3.8, 3.225, 17.695], [0.636, 9.913, 14.793], [8.843, 4.997, 19.223], [10.275, 6.982, 21.775], [5.544, 8.78, 18.226], [5.027, 6.981, 21.776], [9.642, -0.093, 17.873], [10.276, 3.483, 21.773], [-0.07, 8.546, 17.786], [2.26, 1.732, 23.531], [4.193, -0.327, 18.801], [8.807, 3.48, 23.166], [6.144, 1.732, 22.068], [7.578, 3.478, 19.516], [9.953, 5.231, 23.589], [7.869, 6.858, 19.382], [3.568, 1.877, 19.885], [5.026, 3.48, 21.775], [2.302, -0.021, 21.576], [1.832, 0.898, 17.743], [0.892, 5.233, 22.063], [2.261, 8.735, 23.536], [3.554, 3.479, 23.164], [7.512, 1.734, 23.545], [7.554, 3.477, 21.582], [4.928, 9.086, 16.268], [2.467, 3.494, 19.429], [2.608, 2.232, 16.334], [7.554, -0.013, 21.582], [0.983, 1.774, 19.91], [7.553, 6.981, 21.581], [4.702, 8.731, 23.587], [3.554, -0.02, 23.161], [9.934, 5.112, 14.893], [6.141, 5.23, 22.065], [8.898, 1.893, 19.321], [3.556, 6.98, 23.165], [7.511, 8.735, 23.536], [6.527, 8.686, 19.975], [2.304, 3.483, 21.577], [1.387, 8.77, 19.669], [8.806, 6.981, 23.165], [9.955, 1.73, 23.586], [10.275, -0.019, 21.771], [4.279, 1.123, 16.127], [4.016, 5.9, 16.226], [4.702, 1.729, 23.59], [3.612, 5.206, 19.39], [1.255, 3.364, 17.7], [2.433, 0.188, 19.497], [7.512, 5.233, 23.538], [1.636, 9.217, 16.536], [9.101, 7.041, 17.708], [2.304, 6.981, 21.581], [0.891, 8.732, 22.061], [8.807, -0.019, 23.166], [9.287, 0.009, 14.209], [9.71, 1.4, 12.025], [9.181, 2.912, 16.674], [7.18, 2.62, 15.806], [5.108, 1.587, 18.387], [6.126, 4.088, 14.684], [4.082, 4.69, 14.469], [8.324, 2.44, 13.9], [3.73, 8.482, 12.162], [10.273, 5.148, 17.354], [3.835, 7.668, 18.394], [6.808, 3.898, 12.65], [9.112, 7.116, 14.178], [5.116, 5.171, 17.919], [2.371, 3.548, 14.874], [6.435, 6.916, 17.934], [10.295, 3.109, 14.697], [9.968, 8.417, 15.751], [6.686, 0.667, 15.378], [4.808, 10.05, 13.915]]}, "run_times": ["melt and quench of 2 cells with the learned potential PET-MAD, 64 runs (164 atoms): 2,007 to 5,425 s each on 4 vCPUs (AMD EPYC, Intel Xeon).", "r²SCAN relaxation, 127 runs (164 atoms): 134 to 1,088 s each on 16 vCPUs (AMD EPYC, Intel Xeon).", "HSE06 single point, 4 runs (164 atoms): 428 to 749 s each on 16 vCPUs (AMD EPYC)."]}